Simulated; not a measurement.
{"formula": "La2Ag5Al3", "space_group": "P-4m2", "property": "Bader charges", "method": {"name": "r²SCAN, with Bader's analysis of the density", "program": "our DFT code", "known_error": "In our tests on over 100 crystals, our DFT code's and VASP's mean charges of an element differed by 0.01 e in the median, and by about 0.3 e at most, in perchlorates, where our DFT code's match a calculation with all the electrons."}, "notes": ["Sites are numbered by element in the order of the structure's list, and are given only where an element's atoms differ by 0.05 e or more.", "A Bader charge is not an oxidation state: in a salt it's usually smaller, and in an alloy it also counts how the atoms share the space.", "Our own script averages the atoms' charges, and gives any maximum of the density on a bond between two like atoms of a non-metal or metalloid to those atoms.", "Electrons between the atoms, as in an electride, count as an atom's unless the density has a maximum there."], "structure": {"cell": {"a": 4.36, "c": 11.483}, "sites": [["La", "2g", 0, 0.5, 0.2605], ["Ag", "1a", 0, 0, 0], ["Ag", "1b", 0.5, 0.5, 0], ["Ag", "1c", 0.5, 0.5, 0.5], ["Ag", "2g", 0, 0.5, 0.8514], ["Al", "1d", 0, 0, 0.5], ["Al", "2g", 0, 0.5, 0.6299]], "relaxed_in": "r²SCAN", "starting_structure": "a calculated one from the Alexandria database"}, "values": {"mean_charges_e": {"La": 1.5, "Ag": -0.75, "Al": 0.24}, "charges_of_unlike_sites_e": {"Ag1": -0.28, "Ag2": -0.27, "Ag3": -1.45, "Ag4": -0.87, "Al1": -0.05, "Al2": 0.39}, "mean_basin_volumes_Å3": {"La": 24.0, "Ag": 23.8, "Al": 17.0}}, "ground_state": {"method": "r²SCAN", "program": "our DFT code", "energy_above_hull_meV_per_atom": 72, "magnetic_order": "none"}, "run_times": {"this_property": ["Our DFT code, r²SCAN single point with Bader charges (10 atoms, 384 k-points): 54 s on 4 vCPUs (Intel Xeon)."]}}